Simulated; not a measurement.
{"formula": "Y5Ir2O12", "space_group": "C2/m", "property": "Bader charges", "method": {"name": "r²SCAN, with Bader's analysis of the density", "program": "our DFT code", "known_error": "In our tests on over 100 crystals, our DFT code's and VASP's mean charges of an element differed by 0.01 e in the median, and by about 0.3 e at most, in perchlorates, where our DFT code's match a calculation with all the electrons."}, "notes": ["Sites are numbered by element in the order of the structure's list, and are given only where an element's atoms differ by 0.05 e or more.", "A Bader charge is not an oxidation state: in a salt it's usually smaller, and in an alloy it also counts how the atoms share the space.", "Our own script averages the atoms' charges, and gives any maximum of the density on a bond between two like atoms of a non-metal or metalloid to those atoms.", "The values leave out spin–orbit coupling.", "The remaining notes are on the crystal's structure and ground state.", "The ground state's band edges weren't searched for again with spin–orbit coupling, so its gap with that may be too wide. The ground state's two gaps alone don't show whether spin–orbit coupling has inverted the bands.", "The magnetic orders were compared without spin–orbit coupling, which is strong on Ir, and can change which is lowest.", "r²SCAN can choose the wrong magnetic order, or give one to a crystal that really has none."], "caution": "The crystal's structure or ground state is in some doubt; see the notes after the results.", "values": {"mean_charges_e": {"Y": 2.25, "Ir": 1.9, "O": -1.25}, "charges_of_unlike_sites_e": {"Y1": 2.29, "Y2": 2.23, "Y3": 2.26, "O1": -1.04, "O2": -1.12, "O3": -1.46, "O4": -1.23}, "mean_basin_volumes_Å3": {"Y": 12.6, "Ir": 11.5, "O": 13.8}}, "structure": {"cell": {"a": 12.3, "b": 5.954, "c": 7.185, "beta": 107.09}, "sites": [["Y", "2a", 0, 0, 0], ["Y", "4i", 0.3008, 0, 0.1389], ["Y", "4i", 0.3073, 0, 0.6694], ["Ir", "4h", 0, 0.2477, 0.5], ["O", "4i", 0.0001, 0, 0.32], ["O", "4i", 0.4999, 0, 0.6864], ["O", "8j", 0.152, 0.2492, 0.0735], ["O", "8j", 0.1656, 0.2655, 0.5844]], "relaxed_in": "r²SCAN", "starting_structure": "a calculated one from the Alexandria database"}, "ground_state": {"method": "r²SCAN", "program": "our DFT code", "energy_above_hull_meV_per_atom": 9, "magnetic_order": "antiferromagnetic"}, "notes_on_the_results": {"notes": ["The remaining notes are on the crystal's structure and ground state.", "Without a U, the gap in r²SCAN of a compound with moments on an open d shell can be several times too narrow."]}, "run_times": {"this_property": ["Our DFT code, r²SCAN single point with Bader charges (38 atoms, 256 k-points, spin-polarised): 4.2 min on 16 vCPUs (Intel Xeon)."]}}